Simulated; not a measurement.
{"step": "IrCp(CO)2* + O* → IrCp(CO)* + CO2*", "covered_by": "O*, 14 in the cell, or 7.7 a nm²", "abbreviations": {"Cp": "cyclopentadienyl, C5H5"}, "face": "Ir(211)", "about": "Part of a network of reactions for the thermal atomic layer deposition of Ir on itself. The slab was cut from the crystal at rev-vdW-DF2's lattice (a = 3.859 Å), and is 8.5 Å thick, with its lowest 50% of atoms held. It has (111) terraces three atoms wide, between (100) steps. In rev-vdW-DF2's tests of this slab with Cl, CO and an adatom, a finer k-mesh than the energies' moved an energy of adsorption by up to 0.008 eV (0.4%), a wider cell (where the site was the same) by 0.009 eV (0.5%), and more held layers by 0.02 eV (1.2%), where the percentages are of those energies' mean size.", "method": "Plane-wave PAW DFT in our DFT code. rev-vdW-DF2 made the structures and vibrations, from starts that learned potentials proposed, and r²SCAN+rVV10, optB88-vdW and RPBE are single points on those structures. optB88-vdW is close kin to rev-vdW-DF2, so their agreement shows little. RPBE has no dispersion, so it binds large fragments too weakly, to the slab and to each other. A star marks what is adsorbed. Energies are electronic, with no zero-point energy unless they say so. PET-MAD ran with D3 dispersion. The slab is Ir120, with its lowest 60 atoms held, in a cell of 1.82 nm² by 25 Å, with a dipole correction. Its k-mesh is 2×2 shifted for structures and 2×2 shifted for energies, which are extrapolated from a Gaussian smearing of 0.2 eV. Each energy had a search for lower electronic states. rev-vdW-DF2's also tested for a magnet, and the other methods have spin only where it found one. In a bond or a structure the slab's atoms are marked (s) and the layer's (l), and z is from the slab's highest atom under the layer alone. Atoms count as bonded within 1.22 times the sum of their covalent radii plus 0.1 Å, and hollows of different stacking aren't told apart. Wavenumbers are with the slab held still, so by the reduced mass the stretch of a bond to one of its atoms is too low, by up to about half where that atom is much the lighter. The layer is held still too, so the stretch of a heavy atom's bond to one of its light atoms can be several times too low. The layer's copies are spectators, and whatever the equation names is added to them. Every structure has that same count, which stay whole on the slab but are arranged anew, and its energy is taken against the layer alone, as its own search arranged it, which needn't be the lowest way. What is added can squeeze the spectators into the rest of a small cell, which can cost more than on a wide face at this coverage. Only a metal atom that is added, bare or in a complex, may bond to spectators, and not if one of its ligands is their like. Any other bond to one counts as another species, and so as another step. Whether such a layer would form, or last at a process's temperature, isn't tested here. Each reactant and product is at its lowest found, in a cell of its own with the whole layer. But IrCp(CO)2* was sought by landing the free molecule, so a lower form may lie behind a barrier. A path may pass through such a form, and the values still count from the given one.", "the_layer_alone_in_rev-vdW-DF2": {"copies_by_their_bonds": {"O to 2 Ir": 10, "O to 3 Ir": 4}}, "search": "The learned potential PET-MAD began 36 scans and 80 guesses with the bonds half made, and refined the lowest. DFT tried 1 of its lowest paths, and a lower one may exist. Moves between sites, of the spectators too, are taken to be faster than the step.", "known_errors": ["Against 15 barriers of small molecules on Ru, Rh, Ir and NiAl, derived from measurements (three are those of functionals that match molecular beams, one of them RPBE), the mean absolute error was 0.41 eV (46% of the mean size) in rev-vdW-DF2, 0.50 (55%) in r²SCAN+rVV10, 0.35 (39%) in optB88-vdW and 0.16 (18%) in RPBE. On average rev-vdW-DF2 put the 7 from the gas 0.56 eV (77%) too low, the 5 splittings on the surface 0.29 eV (31%) too low and the 3 recombinations 0.28 eV (22%) too high. In rev-vdW-DF2, 29 differences between them of over 0.2 eV (0.87 on average) were 58% off, and 86% had the right sign. So rev-vdW-DF2 missed our pass mark (0.2 eV and 25%, with differences under 50% off and 85% right in sign). RPBE met it. Trends between faces are barely tested. No measured case had a halogen, a precursor or a large ligand, or was on Mo or a silicide.", "In all 26 whole reactions that were checked against tabulated enthalpies (of metal halides, carbonyls and RuO₄), all four methods put the way from the gaseous precursor to the film too far uphill, by a mean 1.6 to 1.9 eV a molecule (47% to 57% of the mean size). Their spread doesn't show this error, and how it's shared among the steps is unknown.", "That check is of clean faces. Among spectators only two values were checked, water's binding among O on Ru and CO's barrier to burning among O on Rh (with 0.44 of a layer, against the measured 0.5), and the mean absolute error was 0.18 eV (20% of the mean size) in rev-vdW-DF2, 0.33 (37%) in r²SCAN+rVV10, 0.18 (21%) in optB88-vdW and 0.27 (30%) in RPBE. These are too few for a pass.", "A lower arrangement may exist. A fragment that is no step's reactant has seldom had such a start.", "Of 161 random states and tops on covered faces, a search twice as long from another seed found one lower by over 0.1 eV for 29 (18%), by 1.12 eV at most, and only a higher one for 25. It found one for 1 of the 2 that had none.", "In 14 random cases with no spin in the narrower cells, VASP's r²SCAN+rVV10 gave the saddles' heights over their two ends within 0.008 eV of this program's on average (1.0% of their mean size), and 0.04 eV at worst."], "outcome": "The top is a saddle that was converged on DFT's forces, with a negative curvature along its mode. DFT relaxations from its two sides gave the structures before and after it. Those could stop at 0.05 eV/Å, so either may be a shelf and no true minimum. It's the highest point of a path of several stages, not all of which DFT followed.", "top_above_the_reactants_eV": {"covered": {"rev-vdW-DF2": 1.83, "r²SCAN+rVV10": 1.9, "optB88-vdW": 1.84, "RPBE": 2.08, "range": "0.25 eV, 13% of their mean size (0.07 eV without RPBE)"}}, "rates": {"about": "By transition-state theory, at kT/h over the highest in free energy of the top and the two sides, with no tunnelling, diffusion or count of equivalent paths. Where two fragments meet, a constant is per site, and is to be multiplied by both coverages. The adsorbate's atoms vibrate harmonically on a rigid slab, with imaginary modes and those under 50 cm⁻¹ raised to that, which understates the entropy of what is loosely bound. They leave out the layer's own vibrations and the entropy of its arrangements. The products apart have no energy here, so no rise to them is counted.", "°C": [200, 300, 400], "forward": {"rev-vdW-DF2_zero_point_change_to_the_top_eV": -0.04, "rev-vdW-DF2_prefactor_over_the_top_at_300_°C_per_s": "4.3e+12", "log10_rate_constant_per_s": {"rev-vdW-DF2": [-6.5, -3.1, -0.7], "r²SCAN+rVV10": [-7.2, -3.7, -1.3], "optB88-vdW": [-6.5, -3.1, -0.8], "RPBE": [-9.1, -5.3, -2.6], "range": [2.6, 2.2, 1.9], "range_without_RPBE": [0.7, 0.6, 0.6]}}}, "in_rev-vdW-DF2": {"apart": {"IrCp(CO)2*": "Ir to 5 Ir; C to 1 Ir (×3)", "O*": "O to 3 Ir"}, "along_the_path": {"before": {"eV_against_the_top_on_the_structures_mesh": -1.3, "parting_Ir1–C14_Å": 1.88, "forming_C14–O16_Å": 3.33, "bonded": "Ir to 5 Ir; C to 1 Ir (×3); O to 2 Ir"}, "top": {"eV_against_the_top_on_the_structures_mesh": 0.0, "parting_Ir1–C14_Å": 2.13, "forming_C14–O16_Å": 1.58, "bonded": "Ir to 5 Ir; C to 1 Ir (×3); O to 2 Ir"}, "after": {"eV_against_the_top_on_the_structures_mesh": -1.0, "parting_Ir1–C14_Å": 2.55, "forming_C14–O16_Å": 1.28, "bonded": "Ir to 5 Ir; C to 1 Ir (×4); O to 1 Ir"}}, "at_the_top": {"bonds_to_the_slab_Å": {"Ir1–Ir(s)": [2.6, 2.67, 2.83, 2.85, 2.88], "C4–Ir(s)": [2.18], "C6–Ir(s)": [2.21], "C12–Ir(s)": [2.03], "O16–Ir(s)": [2.14, 2.15]}, "own_bonds_Å": {"Ir1–C2": 2.16, "C2–C4": 1.49, "C4–C6": 1.49, "C6–C8": 1.46, "C2–C10": 1.46, "C8–C10": 1.37, "Ir1–C12": 2.03, "C12–O13": 1.18, "Ir1–C14": 2.13, "C14–O15": 1.18, "C14–O16": 1.58}, "bader_charge_e": -0.44, "bader_charges_e": {"Ir1": 0.35, "C2": -0.09, "C4": -0.09, "C6": -0.1, "C8": -0.01, "C10": -0.02, "C12": 0.83, "O13": -1.04, "C14": 1.15, "O15": -1.06, "O16": -0.76}, "work_function_eV": {"the_layer_alone": 6.82, "with_it": 6.22}, "wavenumbers_cm-1": "217i 56 62 79 93 104 119 132 165 193 202 231 262 301 321 333 371 379 395 433 541 584 635 641 750 772 782 876 882 912 938 953 986 1027 1040 1090 1217 1239 1276 1352 1440 1767 1806 2986 3017 3034 3109 3126", "to_the_nearest_spectators_Å": ["H7–O(l) 2.30", "C4–O(l) 2.87", "H9–O(l) 2.94"]}}, "notes": ["Some of the clean face's values are from a cell of another width.", "The clean face's top is no saddle."], "doubts": ["Some of these results are doubtful; see the notes after them."], "notes_on_the_results": {"doubts": ["In rev-vdW-DF2 1 of 5 starts of IrCp(CO)2* didn't stay as they were. The lowest of those bonded to a spectator, or changed or pushed off one, 0.50 eV above the given state.", "IrCp(CO)2* on the clean face has a ring that lies on the slab, and holds its Ir by only one carbon, so it's well on the way to splitting.", "IrCp(CO)2* on the clean face has a pose 0.35 eV lower in rev-vdW-DF2 that counts as broken, though its Ir–C distance is only 2.79 Å, so its energy depends on where a bond is taken to end.", "In rev-vdW-DF2 3 of 5 starts of IrCp(CO)2* on the clean face didn't stay as they were. The lowest of those became Ir(CO)2* + (Cp)*, 0.52 eV below the given state, which may be short-lived.", "On PET-MAD 21 of 112 starts of IrCp(CO)2* on the clean face broke up, so it may split as it lands. Its state is only the lowest that stayed whole.", "Past the top the new bond has formed, but the products are still joined. DFT didn't follow the rest of the way, so the barrier may be too low."]}, "run_times": ["a search for a fragment's layers with the learned potential PET-MAD (158 atoms): 4,424 s on 16 vCPUs (AMD EPYC).", "anneals by molecular dynamics, and relaxations with a learned potential, and not DFT (134 atoms): 85 s on one shared H100.", "relaxations with a learned potential, and not DFT (134 atoms): 1 s on one shared H100.", "rev-vdW-DF2 relaxation of a slab in our DFT code, 4 runs (134 atoms): 183 to 268 s each on 16 vCPUs (AMD EPYC, Intel Xeon).", "rev-vdW-DF2 single point on a slab in our DFT code, with a search for lower electronic states, 3 runs (134 to 150 atoms): 117 to 686 s each on 16 vCPUs (AMD EPYC, Intel Xeon).", "a search for a fragment's poses with the learned potential PET-MAD (135 atoms): 1,987 s on 16 vCPUs (AMD EPYC).", "a search for a step's saddles with the learned potential PET-MAD, 2 runs (136 to 150 atoms): 8,009 to 8,490 s each on 16 vCPUs (Intel Xeon).", "a search for a fragment's poses among spectators with the learned potential PET-MAD (149 atoms): 1,785 s on 16 vCPUs (AMD EPYC).", "rev-vdW-DF2 search for a saddle and its ends in our DFT code, with the learned potential PET-MAD choosing the steps (150 atoms): 2,932 s on 16 vCPUs (Intel Xeon).", "r²SCAN+rVV10 single point on a slab in our DFT code, with a search for lower electronic states, 2 runs (134 to 150 atoms): 263 to 521 s each on 16 vCPUs (AMD EPYC, Intel Xeon).", "optB88-vdW single point on a slab in our DFT code, with a search for lower electronic states, 2 runs (134 to 150 atoms): 153 to 302 s each on 16 vCPUs (Intel Xeon).", "RPBE single point on a slab in our DFT code, with a search for lower electronic states, 2 runs (134 to 150 atoms): 71 to 170 s each on 16 vCPUs (AMD EPYC, Intel Xeon).", "rev-vdW-DF2 force constants of an adsorbate by finite differences in our DFT code, 3 runs (150 atoms): 2,195 to 3,513 s each on 16 vCPUs (Intel Xeon)."]}